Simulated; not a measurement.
{"formula": "Ba2InO3F", "space_group": "P4/nmm", "property": "Bader charges", "method": {"name": "r²SCAN, with Bader's analysis of the density", "program": "our DFT code", "known_error": "In our tests on over 100 crystals, our DFT code's and VASP's mean charges of an element differed by 0.01 e in the median, and by about 0.3 e at most, in perchlorates, where our DFT code's match a calculation with all the electrons."}, "notes": ["Sites are numbered by element in the order of the structure's list, and are given only where an element's atoms differ by 0.05 e or more.", "A Bader charge is not an oxidation state: in a salt it's usually smaller, and in an alloy it also counts how the atoms share the space.", "Our own script averages the atoms' charges, and gives any maximum of the density on a bond between two like atoms of a non-metal or metalloid to those atoms.", "The remaining notes are on the crystal's structure and ground state.", "The gap in r²SCAN is typically 20 to 30% too narrow, by our tests."], "structure": {"origin_choice": 2, "cell": {"a": 4.178, "c": 13.922}, "sites": [["Ba", "2c", 0.25, 0.25, 0.1021], ["Ba", "2c", 0.25, 0.25, 0.3801], ["In", "2c", 0.25, 0.25, 0.7664], ["O", "2c", 0.25, 0.25, 0.918], ["O", "4f", 0.75, 0.25, 0.259], ["F", "2c", 0.25, 0.25, 0.5743]], "relaxed_in": "r²SCAN", "starting_structure": "a calculated one from the Materials Project"}, "values": {"mean_charges_e": {"Ba": 1.57, "In": 1.9, "O": -1.39, "F": -0.87}, "charges_of_unlike_sites_e": {"Ba1": 1.54, "Ba2": 1.61}, "mean_basin_volumes_Å3": {"Ba": 24.5, "In": 11.6, "O": 14.7, "F": 16.9}}, "ground_state": {"method": "r²SCAN", "program": "our DFT code", "energy_above_hull_meV_per_atom": 0, "magnetic_order": "none"}, "run_times": {"this_property": ["Our DFT code, r²SCAN single point with Bader charges (14 atoms, 243 k-points): 8 s on 4 vCPUs (AMD EPYC)."]}}